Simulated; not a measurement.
{"formula": "Li6AsS5I", "space_group": "Cc", "property": "Seebeck coefficient against doping and temperature", "of": {"carriers": "electrons"}, "method": {"name": "Boltzmann equation at a constant relaxation time, on r²SCAN's bands with spin–orbit coupling", "program": "The DFT code and BoltzTraP2 26.3.1", "known_error": "In our only tests with gaps over 1 eV in r²SCAN, on three oxides and TiCoSb, whose gaps reach 2.2 eV, it fell short of all 14 measured coefficients, typically by a third. Our checks add no k-points between the lines that a note describes, so a value can occasionally be off by several times what they show, above all where many bands cross near an edge, as in a supercell."}, "notes": ["Each mass is that of one parabolic band with as many electrons and the same conductivity or Seebeck coefficient.", "The values without an axis are for grains of all orientations side by side. In so low a symmetry the axes are the conductivity's principal ones, which are found anew at each doping and temperature.", "While one sign of carrier conducts, the coefficient depends on how the relaxation time changes with energy, and not on its length. The second set of values has scattering in proportion to the density of states, which in doped crystals missed measurements by more, nearly always falling short, and sometimes had the wrong sign.", "The highest power factor is sought among the dopings of 10¹⁷ to 10²¹ per cm³ that give the coefficient the carriers' own sign, and leave the Fermi level within 0.5 eV of the gap.", "Doping only moves the Fermi level in the static crystal's bands, which is crude at 10²¹ per cm³. Phonon drag and polarons are left out, and whether the crystal can be so doped or so heated isn't calculated.", "The remaining notes are on the crystal's structure and ground state.", "The gap in r²SCAN is typically 20 to 30% too narrow, by our tests.", "With spin–orbit coupling a gap in r²SCAN is usually too narrow, so it needn't be nearer the real one than the gap without."], "caution": "The crystal's structure or ground state is in some doubt; see the notes after the results.", "values": {"net_doping_per_cm3": [1e+18, 1e+19, 1e+20, 1e+21], "seebeck_coefficient_microvolt_per_K": {"300 K": [-355, -170, null, null], "600 K": [-447, -254, null, null], "900 K": [-503, -307, -134, null]}, "seebeck_coefficient_with_scattering_by_density_of_states_microvolt_per_K": {"300 K": [-308, -129, -25, null], "600 K": [-395, -203, null, null], "900 K": [-446, -251, null, null]}, "seebeck_coefficient_by_axis_microvolt_per_K": {"best conducting": {"300 K": [-355, -170, null, null], "600 K": [-447, -254, null, null], "900 K": [null, null, null, null]}, "second": {"300 K": [-355, -170, null, null], "600 K": [-447, -254, null, null], "900 K": [-503, -307, null, null]}, "third": {"300 K": [-355, -170, -50, null], "600 K": [-447, -254, null, null], "900 K": [-503, -307, null, null]}}, "conductivity_over_relaxation_time_1e18_per_ohm_m_s": {"300 K": [0.079, 0.78, 6.8, null], "600 K": [0.075, 0.74, null, null], "900 K": [0.07, 0.69, null, null]}, "conductivity_over_relaxation_time_by_axis_1e18_per_ohm_m_s": {"best conducting": {"300 K": [0.081, 0.79, null, null], "600 K": [0.076, 0.75, null, null], "900 K": [null, null, null, null]}, "second": {"300 K": [0.08, 0.78, 6.9, null], "600 K": [0.075, 0.74, null, null], "900 K": [0.071, 0.7, null, null]}, "third": {"300 K": [0.078, 0.76, 6.7, null], "600 K": [0.073, 0.72, null, null], "900 K": [0.069, 0.68, null, null]}}, "undoped_seebeck_coefficient_microvolt_per_K": {"900 K": null}, "undoped_seebeck_coefficient_with_scattering_by_density_of_states_microvolt_per_K": {"900 K": -928}, "undoped_seebeck_coefficient_by_axis_microvolt_per_K": {"best conducting": {"900 K": null}, "second": {"900 K": null}, "third": {"900 K": null}}, "undoped_conductivity_over_relaxation_time_1e18_per_ohm_m_s": {"900 K": null}, "undoped_conductivity_over_relaxation_time_by_axis_1e18_per_ohm_m_s": {"best conducting": {"900 K": null}, "second": {"900 K": null}, "third": {"900 K": null}}, "undoped_carriers_of_each_sign_per_cm3": {"900 K": 3200000000000000.0}, "fermi_level_above_the_conduction_band_bottom_eV": {"300 K": [-0.04, 0.03, 0.21, null], "600 K": [-0.14, -0.01, 0.2, null], "900 K": [-0.26, -0.07, 0.17, null]}, "conductivity_mass_in_electron_masses": {"300 K": [0.35, 0.36, 0.41, null], "600 K": [0.38, 0.38, null, null], "900 K": [0.4, 0.41, null, null]}, "seebeck_mass_in_electron_masses": {"300 K": [0.34, 0.34, null, null], "600 K": [0.35, 0.35, null, null], "900 K": [0.36, 0.36, 0.37, null]}, "highest_power_factor_over_relaxation_time_1e10_W_per_m_K2_s": {"300 K": null, "600 K": null, "900 K": null}, "doping_at_that_power_factor_per_cm3": {"300 K": null, "600 K": null, "900 K": null}, "seebeck_coefficient_at_that_power_factor_microvolt_per_K": {"300 K": null, "600 K": null, "900 K": null}, "gap_of_these_bands_eV": 1.65}, "structure": {"cell": {"a": 12.545, "b": 7.163, "c": 12.637, "beta": 108.96}, "sites": [["Li", "4a", 0, 0.0018, 0], ["Li", "4a", 0.0149, 0.4807, 0.4997], ["Li", "4a", 0.0173, 0.333, 0.2], ["Li", "4a", 0.1866, 0.249, 0.9214], ["Li", "4a", 0.2069, 0.01, 0.6928], ["Li", "4a", 0.2886, 0.4183, 0.1873], ["As", "4a", 0.2501, 0.2443, 0.4528], ["S", "4a", 0.067, 0.2352, 0.3941], ["S", "4a", 0.1232, 0.2519, 0.0802], ["S", "4a", 0.3036, 0.4925, 0.3855], ["S", "4a", 0.3125, 0.0025, 0.8926], ["S", "4a", 0.314, 0.2533, 0.6343], ["I", "4a", 0.0063, 0.2505, 0.6951]], "relaxed_in": "r²SCAN", "starting_structure": "a calculated one from the Materials Cloud three-dimensional crystals database, as copied in the data set Massive Atomic Diversity"}, "ground_state": {"method": "r²SCAN", "program": "dft", "energy_above_hull_meV_per_atom": 0, "magnetic_order": "none"}, "notes_on_the_results": {"notes": ["The bands have a gap of 1.65 eV, against a gap of 1.75 eV without spin–orbit coupling.", "Within 0.3 eV of their bottom, the conduction bands have minima at Γ (one valley).", "The sums count the calculated bands' states within 1.2 eV of the band edges, with BoltzTraP2's limit on the Fermi function's argument (fd._FD_XMAX) set to 60. For the second set, our script finds the mean squared velocity at each energy in bins of 0.005 meV, on up to eight randomly shifted k-meshes.", "BoltzTraP2 interpolated the bands from 982 k-points that symmetry leaves distinct, and misses further points near the edges by about 1 meV. The crystal's lattice planes lie up to 12.0 Å apart, so each k-point near a band edge was put on a line of 16 across the zone, at right angles to those planes. As a check, the sums were repeated with lines of half as many, and with a Fourier series that is smoother from one line to the next, each time with other random shifts. That changes the given tables of Seebeck coefficients and conductivities by 5% or less, with a coefficient's size taken as at least 86 μV/K and at most 500. Any that it changes by over 5%, or doesn't give, is null, as is an axis's coefficient wherever its conductivity is. So is any mass or power factor that rests on one, or itself changes by over 10%, or whose best doping isn't settled.", "The undoped values hang on the gap, and the coefficient above all on the assumption that electrons and holes have the same relaxation time. At 900 K they hold only for a perfect crystal, since a real one's defects can outnumber so few carriers. At 300 and 600 K so few carriers cross the gap that they aren't given.", "A Seebeck coefficient is also null where the Fermi level would lie over 0.5 eV beyond the gap, which wasn't calculated.", "The remaining notes are on the crystal's structure and ground state.", "The competing phase LiI in space group P6_3mc has its ions in tetrahedra, and isn't the usual form, which is rock salt."]}, "run_times": {"this_property": ["r²SCAN+SOC single point with band energies, 3 runs (26 atoms, 24 k-points): from 77 s (bands at 23 k-points) to 2.7 min (bands at 60 k-points) on 16 vCPUs (Intel Xeon), summing to 5.3 min.", "r²SCAN+SOC single point with band energies, 4 runs (26 atoms, 24 k-points): from 3.7 min to 8.0 min (both of those: bands at 219 k-points) on 16 vCPUs (Intel Xeon), summing to 24 min.", "BoltzTraP2, band interpolation and Boltzmann transport, 3 runs (26 atoms, 38 bands): from 31 s (494 irreducible k-points) to 42 s (982 irreducible k-points) on 4 vCPUs (AMD EPYC), summing to 1.9 min.", "BoltzTraP2, band interpolation and search for valleys (26 atoms, 38 bands, 111 irreducible k-points): 2 s on 4 vCPUs (Intel Xeon).", "Together these used 8.1 vCPU-hours."]}}